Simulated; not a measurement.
{"title": "Co-reactant's ligand exchange, on hydroxylated α-Al₂O₃(0001), with 15.3 bridging OH per nm²: first SiCl₄ binds at O–H and loses Cl as HCl; and in this step H₂O replaces the grafted group's Cl with OH, releasing HCl", "sort": "co-reactant's ligand exchange", "process": "Steps of this sort occur in a co-reactant's half-cycle of atomic layer deposition. These molecules and this surface are one of many combinations that were calculated for comparison, and need not be a working process.", "equation": "O–SiCl₃* + H₂O → O–SiCl₂(OH)* + HCl", "notation": "A star marks what is bound to the surface. The atoms before a grafted atom count the surface's hydrogens that its ligands have taken, and it may be bonded to more.", "surface": "hydroxylated α-Al₂O₃(0001), with 15.3 bridging OH per nm², carrying the product of O–H* + SiCl₄ → O–SiCl₃* + HCl. Its Si atom is bonded to one O of the face's own", "molecules": ["SiCl₄, silicon tetrachloride", "H₂O, water", "HCl, hydrogen chloride"], "series": [{"series": "on several surfaces: first SiCl₄ binds at X–H and loses Cl as HCl; and in this step H₂O replaces the grafted group's Cl with OH, releasing HCl", "what_changes": "the surface", "here": "hydroxylated α-Al₂O₃(0001), with 15.3 bridging OH per nm²"}, {"series": "on hydroxylated α-Al₂O₃(0001), with 15.3 bridging OH per nm²: first MCl₄ binds at O–H and loses Cl as HCl; and in this step H₂O replaces the grafted group's Cl with OH, releasing HCl", "what_changes": "the central atom M", "here": "Si"}, {"series": "on hydroxylated α-Al₂O₃(0001), with 15.3 bridging OH per nm²: first SiL₄ binds at O–H and loses L as HL; and in this step H₂O replaces the grafted group's L with OH, releasing HL", "what_changes": "the ligand L", "here": "Cl"}, {"series": "on hydroxylated α-Al₂O₃(0001), with 15.3 bridging OH per nm²: first a precursor of Si binds at O–H and loses Cl as HCl; and in this step H₂O replaces the grafted group's Cl with OH, releasing HCl", "what_changes": "the rest of the precursor", "here": "SiCl₄"}], "method": {"slab": "The slab was cut from the bulk crystal, with 4 Al–O₃–Al layers, of which the lowest is held. Each outer Al was replaced by three H. Its back is bare and relaxed. The cell has r²SCAN+rVV10's own lattice constants. For this record DFT relaxed all but the 35 held atoms of the slab's 157 (Al₄₉SiH₂₀O₈₄Cl₃), in a periodic cell of 12.58 by 12.58 Å at 120° (1.37 nm²) that is 22.5 Å high. Any DFT that went into making the slab beforehand, as for its lattice constants, was done in our DFT code, another plane-wave PAW code.", "dft": "Plane-wave PAW DFT in VASP 6.6.1, with a cutoff of 500 eV, the Γ point alone, Gaussian smearing of 0.01 eV and a dipole correction. Each gas is one molecule in a box, at the same cutoff. The PAW datasets are VASP's Al, Cl_h, H_GW, O_GW_new and Si, whose projectors are applied in real space on slabs. Structures were converged on r²SCAN+rVV10's own forces, to 0.03 eV/Å unless a doubt says otherwise, by our optimiser, in which a learned potential only chooses the next point. Each energy is then a single point from a fresh start, with its total moment held at a whole number. Where a closed shell on a slab had orbitals that polarise easily, or a narrow gap, a start with opposed moments was tried too, and a triplet if that won, if the gap was narrow or, in r²SCAN+rVV10, if one atom had filled and empty levels close together. A molecule with a small gap was tried at other total moments. Other methods began from r²SCAN+rVV10's moments, and on a slab kept an open shell's total. The lowest state is given, and that search can miss a lower one. The values in HSE06-D3(BJ), rev-vdW-DF2 and RPBE are such single points on r²SCAN+rVV10's structures, and not those methods' own minima or saddles. RPBE has no dispersion term, so can put a state that dispersion binds, as it does a large adsorbed molecule, far too high. Short launches in RPBE start each run, seed its spins, and print the charges of r²SCAN+rVV10's orbitals, which they then hold still. Their energies and forces, of which VASP can warn, aren't used.", "search": "Paths were searched with the potential PET-MAD (PET-MAD-S 1.6, learned from r²SCAN without spin), with D3(BJ) added. From 9 choices of reacting atoms it relaxed 201 poses with the bonds half made, tried to climb from 33 of them to saddles, and drove the bonds from 20 other starts, and found 4 paths, repeats included. The choices were of these sorts: at the grafted Si, with the molecule's hydrogen going straight to the Cl; at the grafted Si, with the molecule's proton passed on by an OH bonded to two Al. A second learned potential made 173 further searches for saddles and relaxed 200 poses of the adsorbed gas. 6 of the lowest paths were then tried in DFT. The record gives one that runs downhill from the gas if there is one, and otherwise the lowest, preferring those without side reactions. Each saddle has a negative curvature in DFT, and was followed down on both sides. A lower path, or another reaction altogether, may exist. Any barrier between the gas and the path's start wasn't searched for in DFT.", "zero_point_terms": "They are harmonic, from the vibrations of 8 atoms at and around the reacting bonds, with all the others held. Each is for r²SCAN+rVV10's own states, and needn't suit a method whose value is between others. DFT's are from central differences of 0.03 Å, which soften the turning of an X–H, so that a free H₂'s or HF's reads up to about 200i cm⁻¹. "}, "known_errors": ["This sort of step missed our check against measurements. Against 4 measured apparent activation energies, of silanes with silica's OH and of water with Al–CH₃, with zero-point terms added, r²SCAN+rVV10 was off by 0.27 eV on average (31% of their mean size), and too low in 2. On the same structures the error was 0.26 eV (30%) in HSE06-D3(BJ), 0.28 eV (33%) in rev-vdW-DF2, 0.48 eV (56%) in RPBE. Of 5 differences over 0.3 eV between those cases, r²SCAN+rVV10 had the right sign in 3, and was off by 0.45 eV (55%) on average. One reference was measured in supercritical CO₂, and one is our slope through two measured rates. No barrier of a metal precursor, or on a nitride, was checked. As a rough test of energies, one molecule's ligand exchanges in r²SCAN+rVV10 released this share of a whole cycle's measured heat, which includes the film's condensation: 72% for Al₂O₃. These checks, and any counts of repeated searches, are from calculations in our DFT code, another code. On our DFT code's structures for 81 cases, VASP's barriers and energies differed from that code's by a mean 0.016 eV in r²SCAN+rVV10 (1.4% of their mean size), by 0.009 eV or less in HSE06-D3(BJ) and RPBE (under 1%), and by 0.031 eV in rev-vdW-DF2 (3%). In the 38 quickest of 64 cases that were repeated whole, r²SCAN+rVV10's values differed by a median 0.013 eV (1%). But three of those searches ended with another path or site, and had values up to fourfold, or 1.5 eV, apart.", "In 97 random steps of this kind, searched with one potential, a second search with twice the tries found a path more than 0.1 eV lower, or one with no barrier, in 16, where barriers averaged 0.9 eV. Three slower ones hadn't ended, and neither search can find a mechanism that wasn't among its routes.", "In our DFT code, a finer k-mesh moved barriers and reaction energies by under 0.01 eV on average (under 1%), and by 0.17 eV at most.", "Energies are electronic ones, extrapolated to no smearing, with no zero-point, thermal or entropy terms and no spin–orbit coupling. They hold for this slab and coverage, and the slab's size wasn't varied for this case."], "doubts": ["Some of these results are doubtful; see the notes after them."], "reacting_bonds": {"site_and_mechanism": "at the grafted Si, with the molecule's hydrogen going straight to the Cl", "bonds_to_form": ["H159–Cl157", "Si154–O158"], "bonds_to_break": ["O158–H159", "Si154–Cl157"]}, "outcome": "One saddle was found on the path.", "values": [{"quantity": "barrier", "definition": "The energy of the saddle less that of the adsorbed complex. The path itself starts 0.20 eV above the latter, and no barrier between those two was calculated.", "eV": null}, {"quantity": "saddle's energy from the gas", "definition": "The energy of the saddle less that of the reactants apart. It's negative where the saddle lies below the gas's level.", "eV": null}, {"quantity": "reverse barrier", "definition": "The energy of the saddle less that of the path's end.", "eV": null}, {"quantity": "adsorption energy", "definition": "The energy of the adsorbed complex less that of the reactants apart. It's negative where the gas binds, before it reacts. Only places near the reacting sites were searched.", "eV": {"r²SCAN+rVV10": -0.73, "HSE06-D3(BJ)": -0.66, "rev-vdW-DF2": -0.67, "RPBE": -0.24}, "agreement": "The slab's 3 methods with dispersion agree on the sign, and span 0.07 eV, or 10% of r²SCAN+rVV10's value. RPBE, without dispersion, has the same sign as r²SCAN+rVV10.", "zero_point_term_to_add_eV": {"r²SCAN+rVV10": 0.09}}, {"quantity": "reaction energy", "definition": "The energy of the products apart less that of the reactants apart. It's negative where the step releases energy. The surface after was relaxed from this path's end, and may not be in its lowest form.", "eV": {"r²SCAN+rVV10": -0.43, "HSE06-D3(BJ)": -0.33, "rev-vdW-DF2": -0.35, "RPBE": -0.22}, "agreement": "The slab's 3 methods with dispersion agree on the sign, and span 0.10 eV, or 23% of r²SCAN+rVV10's value. RPBE, without dispersion, has the same sign as r²SCAN+rVV10.", "zero_point_term_to_add_eV": {"r²SCAN+rVV10": -0.02}}, {"quantity": "reaction energy before anything leaves", "definition": "The energy of the path's end less that of the reactants apart.", "eV": {"r²SCAN+rVV10": -0.95, "HSE06-D3(BJ)": -0.84, "rev-vdW-DF2": -0.83, "RPBE": -0.31}, "agreement": "The slab's 3 methods with dispersion agree on the sign, and span 0.12 eV, or 13% of r²SCAN+rVV10's value. RPBE, without dispersion, has the same sign as r²SCAN+rVV10.", "zero_point_term_to_add_eV": {"r²SCAN+rVV10": -0.01}}, {"quantity": "desorption energy of what leaves", "definition": "The energy of the products apart less that of the path's end. It includes the surface's relaxation afterwards, and no barrier to it was searched for.", "eV": {"r²SCAN+rVV10": 0.52, "HSE06-D3(BJ)": 0.51, "rev-vdW-DF2": 0.49, "RPBE": 0.09}, "agreement": "The slab's 3 methods with dispersion agree on the sign, and span 0.03 eV, or 6% of r²SCAN+rVV10's value. RPBE, without dispersion, has the same sign as r²SCAN+rVV10.", "zero_point_term_to_add_eV": {"r²SCAN+rVV10": -0.01}}], "notes": ["A separate search over sites and conformers found no product of this equation alone that lies more than 0.05 eV below this path's.", "No rate is given, since the barrier or the vibrations that were calculated don't support one.", "HSE06-D3(BJ)'s exact exchange is on VASP's coarser grid (PRECFOCK = Fast). "], "states": {"about": "All of these are r²SCAN+rVV10's, unless a key names another method. An atom's number is its place in the cell, and a bonded neighbour is any atom within about 1.3 times the sum of the covalent radii, which at a saddle can be a mere contact. Energies count from the surface before the step, with any arriving gas far away. An imaginary wavenumber is from DFT's curvature along a direction that the optimiser's model gave, so its size is roughly a lower limit. Stiff vibrations are the harmonic ones above 1300 cm⁻¹, of the atoms around the reacting bonds alone. A slab's gap and edges are those of the whole thin slab at its k-points, surface states and underside included, so they aren't the material's own. Where a molecule has no bound empty level, its LUMO is a state of its box. The dipole is the whole cell's, and is positive where its positive end is on top. Bader's charges are from VASP's smooth valence density, in basins that critic2 found, and in tests lay up to 0.23 e from those of our DFT code (about 6% of Si's, and 10% of H's). ", "in_order": [{"state": "the surface before the step", "is": "a minimum", "lengths_Å": {"Si154–Cl157": 2.06}, "bonded_neighbours_Å": {"Si154": "O114 1.58, Cl155 2.06, Cl156 2.06, Cl157 2.06", "Cl157": "Si154 2.06"}, "bader_charges_e": {"Si154": 2.99, "Cl157": -0.75}, "gap_eV": {"r²SCAN+rVV10": 5.11, "HSE06-D3(BJ)": 5.87}, "band_edges_from_the_vacuum_eV": {"r²SCAN+rVV10": {"highest_filled": -6.2, "lowest_empty": -1.09}, "HSE06-D3(BJ)": {"highest_filled": -6.98, "lowest_empty": -1.12}}, "dipole_e_Å": 0.36}, {"state": "the arriving gas", "is": "a molecule of H₂O", "lengths_Å": {"O158–H159": 0.96}, "stiff_vibrations_per_cm": [1629, 3778, 3882], "bonded_neighbours_Å": {"O158": "H159 0.96, H160 0.96", "H159": "O158 0.96"}, "bader_charges_e": {"O158": -1.25, "H159": 0.62}, "homo_lumo_gap_eV": {"r²SCAN+rVV10": 7.19, "HSE06-D3(BJ)": 7.95}}, {"state": "the adsorbed complex", "is": "a minimum off the path, the lowest that was found with the gas whole, which may lie at another site", "energy_eV": -0.73, "lengths_Å": {"O158–H159": 0.99, "H159–O133": 1.7, "O158–H140": 1.95}, "stiff_vibrations_per_cm": [1619, 3246, 3841], "bonded_neighbours_Å": {"O133": "H149 0.98, Al107 1.82, Al105 1.95", "H140": "O119 0.97", "O158": "H160 0.96, H159 0.99", "H159": "O158 0.99"}, "bader_charges_e": {"O133": -1.5, "H140": 0.67, "O158": -1.31, "H159": 0.66, "sum over the atoms from the gas": -0.02}, "gap_eV": {"r²SCAN+rVV10": 5.08, "HSE06-D3(BJ)": 5.86}, "dipole_e_Å": 0.41}, {"state": "the path's start", "is": "a minimum", "energy_eV": -0.52, "lengths_Å": {"H159–Cl157": 2.86, "Si154–O158": 4.04, "O158–H159": 0.98, "Si154–Cl157": 2.08}}, {"state": "the saddle", "is": "a saddle", "lengths_Å": {"H159–Cl157": 1.93, "O158–H159": 1.01, "Si154–Cl157": 2.52}, "angles_deg": {"O158–H159–Cl157": 123, "Si154–Cl157–H159": 60, "H159–O158–Si154": 104, "Cl157–Si154–O158": 72}, "stiff_vibrations_per_cm": [1426, 3026, 3661], "bonded_neighbours_Å": {"Cl157": "Si154 2.52", "H159": "O158 1.01"}, "bader_charges_e": {"Si154": 2.98, "Cl157": -0.71, "O158": -1.4, "H159": 0.68}, "gap_eV": {"r²SCAN+rVV10": 4.34, "HSE06-D3(BJ)": 5.21}, "dipole_e_Å": 0.66}, {"state": "the path's end", "is": "a minimum", "energy_eV": -0.95, "lengths_Å": {"H159–Cl157": 1.39, "Si154–O158": 1.63, "O158–H159": 1.45, "Si154–Cl157": 4.1}, "stiff_vibrations_per_cm": [1408, 1628, 2271], "bonded_neighbours_Å": {"Si154": "O114 1.61, O158 1.63, Cl156 2.04, Cl155 2.06", "Cl157": "H159 1.39", "O158": "H160 1.05, Si154 1.63", "H159": "Cl157 1.39"}, "bader_charges_e": {"Si154": 3.07, "Cl157": -0.54, "O158": -1.47, "H159": 0.48}, "gap_eV": {"r²SCAN+rVV10": 5.37, "HSE06-D3(BJ)": 6.16}, "dipole_e_Å": 0.01}, {"state": "the surface after the step", "is": "a minimum", "stiff_vibrations_per_cm": [3021], "bonded_neighbours_Å": {"O158": "H160 1.00, Si154 1.62"}, "bader_charges_e": {"Si154": 3.07, "O158": -1.49}, "gap_eV": {"r²SCAN+rVV10": 5.28, "HSE06-D3(BJ)": 6.01}, "band_edges_from_the_vacuum_eV": {"r²SCAN+rVV10": {"highest_filled": -6.4, "lowest_empty": -1.12}, "HSE06-D3(BJ)": {"highest_filled": -7.17, "lowest_empty": -1.17}}, "dipole_e_Å": 0.22}, {"state": "the leaving gas", "is": "a molecule of HCl", "lengths_Å": {"H159–Cl157": 1.28}, "stiff_vibrations_per_cm": [2975], "bonded_neighbours_Å": {"Cl157": "H159 1.28", "H159": "Cl157 1.28"}, "bader_charges_e": {"Cl157": -0.29, "H159": 0.29}, "homo_lumo_gap_eV": {"r²SCAN+rVV10": 7.8, "HSE06-D3(BJ)": 8.31}}]}, "structures": {"about": "Positions in Å of the reacting groups and the atoms that hold them, with the vacuum along +z. The slab is periodic in its plane, so two bonded atoms may be printed a cell apart. The minima and saddles are r²SCAN+rVV10's.", "the path's start": "O114 1.64 6.81 12.97; Si154 1.66 6.77 14.55; Cl155 3.51 6.72 15.45; Cl156 0.67 5.19 15.42; Cl157 0.75 8.40 15.45; O158 3.52 10.34 14.94; H159 2.95 9.83 14.32; H160 3.27 10.03 15.81", "the saddle": "O114 1.69 6.84 13.08; Si154 1.83 6.72 14.65; Cl155 3.80 6.04 15.27; Cl156 0.88 5.12 15.56; Cl157 -0.21 8.01 15.40; O158 2.40 8.30 15.40; H159 1.56 8.73 15.74; H160 3.10 8.17 16.06", "the path's end": "O114 1.68 6.73 12.84; Si154 1.77 6.87 14.43; Cl155 3.42 6.04 15.33; Cl156 0.19 6.00 15.39; Cl157 -0.20 10.27 15.62; O158 1.81 8.46 14.83; H159 0.78 9.32 15.39; H160 2.05 8.97 13.95"}, "notes_on_the_results": {"doubts": ["Another proposed path, which might be lower, came to nothing in DFT. It reacted in another way first."]}, "run_times": ["search for the lowest product with the learned potential PET-MAD and D3(BJ), 2 runs (159 to 160 atoms): 523 to 586 s each on 16 vCPUs (AMD EPYC).", "first guesses at the step's saddles with the learned potential PET-MAD and D3(BJ), 2 runs (159 to 160 atoms): 659 to 719 s each on 16 vCPUs (AMD EPYC).", "relaxations with a learned potential, and not DFT, 3 runs (157 to 160 atoms): 41 to 58 s each on one shared H100.", "checks of the proposed structures with the learned potential PET-MAD and D3(BJ), 3 runs (159 to 160 atoms): 29 to 442 s each on 8 vCPUs (AMD EPYC, Intel Xeon).", "r²SCAN+rVV10 relaxation in VASP, with the learned potential PET-MAD choosing the steps (154 atoms): 700 s on 16 vCPUs (AMD EPYC).", "r²SCAN+rVV10 single point in VASP, after a rough start in RPBE, 18 runs (154 to 160 atoms): 226 to 542 s each on 32 vCPUs (AMD EPYC, Intel Xeon).", "r²SCAN+rVV10 relaxation of a molecule in VASP, with the learned potential PET-MAD choosing the steps, 3 runs (2 to 5 atoms): 50 to 163 s each on 8 vCPUs (AMD EPYC, Intel Xeon).", "r²SCAN+rVV10 single point of a molecule in VASP, after a rough start in RPBE, 3 runs (2 to 5 atoms): 76 to 91 s each on 8 vCPUs (AMD EPYC, Intel Xeon).", "r²SCAN+rVV10 relaxation in VASP, with the learned potential PET-MAD choosing the steps, 14 runs (157 to 160 atoms): 290 to 987 s each on 32 vCPUs (AMD EPYC, Intel Xeon).", "relaxations with the learned potential PET-MAD and D3(BJ), 2 runs (157 to 158 atoms): 205 to 273 s each on 16 vCPUs (AMD EPYC).", "search for the step's paths with the learned potential PET-MAD and D3(BJ) (160 atoms): 10,643 s on 16 vCPUs (AMD EPYC).", "searches for saddles and their ends with a learned potential, and not DFT, 3 runs (160 atoms): 53 to 607 s each on one shared H100.", "turning groups about their bonds, with no energies: 4 s on 4 vCPUs (AMD EPYC).", "r²SCAN+rVV10 search for saddles and their ends in VASP, with the learned potential PET-MAD choosing the steps (160 atoms): 55,778 s on 32 vCPUs (AMD EPYC).", "rev-vdW-DF2 single point of a molecule in VASP, after a rough start in RPBE, 2 runs (2 to 3 atoms): 31 to 37 s each on 8 vCPUs (AMD EPYC, Intel Xeon).", "RPBE single point of a molecule in VASP, after a rough start in RPBE, 2 runs (2 to 3 atoms): 15 to 17 s each on 8 vCPUs (AMD EPYC, Intel Xeon).", "HSE06-D3(BJ) single point of a molecule in VASP, after a rough start in RPBE, 2 runs (2 to 3 atoms): 25 s each on 8 vCPUs (AMD EPYC, Intel Xeon).", "rev-vdW-DF2 single point in VASP, after a rough start in RPBE, 5 runs (157 to 160 atoms): 245 to 585 s each on 16 vCPUs (AMD EPYC, Intel Xeon).", "RPBE single point in VASP, after a rough start in RPBE, 5 runs (157 to 160 atoms): 188 to 513 s each on 16 vCPUs (AMD EPYC, Intel Xeon).", "HSE06-D3(BJ) single point in VASP, after a rough start in RPBE, 5 runs (157 to 160 atoms): 648 to 968 s each on 32 vCPUs (AMD EPYC, Intel Xeon).", "r²SCAN+rVV10 force constants by finite differences in VASP, 5 runs (157 to 160 atoms): 2,614 to 4,614 s each on 32 vCPUs (AMD EPYC, Intel Xeon).", "r²SCAN+rVV10 force constants by finite differences in VASP, 2 runs (2 to 3 atoms): 269 to 363 s each on 8 vCPUs (AMD EPYC, Intel Xeon)."]}